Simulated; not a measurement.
{"formula": "TiPd3", "space_group": "P6_3/mmc", "property": "relaxed structure and ground state", "method": {"name": "r²SCAN+D4", "program": "dft", "in_general": "The crystal is relaxed with density functional theory in a plane-wave PAW code, using r²SCAN+D4, with spin. That is r²SCAN, a meta-GGA functional, with the D4 correction for dispersion forces. DFT starts from a learned potential's guess (PET-MAD or PET-OMat) where that lies near the starting structure, and from the starting structure too where the guess goes far. A few collinear magnetic orders are tried wherever a moment survives, and the relaxation keeps the starting symmetry unless such an order lowers it. All this is at 0 K, for perfectly ordered crystals, without zero-point energy, spin–orbit coupling or a Hubbard U. D4 adds an attraction between pairs of atoms, whose strength goes by their elements, their numbers of neighbours and their estimated charges, and a term for triples. For many elements the pairs' strength can change abruptly with the number of neighbours, which put steps of up to 40 meV per atom in the energies of their measured crystals as we scaled the cells. Such steps turned up with Be, Na, Mg, K, Ca, Cr, Mn, Fe, Co, Ni, Rb, Sr, Tc, Ru, Pd, In, Sn, Cs, Ba, Eu, Re, Os, Tl and Pb, though seldom with some of them. Smaller ones, of up to about 7 meV per atom, also turned up with some of the other elements, most often Mo and W."}, "notes": ["The dispersion term of r²SCAN+D4 can change abruptly with an atom's number of neighbours. As we scaled measured crystals' cells, this put steps of up to 23 meV per atom in the energies of some with Pd. We didn't check this crystal or its elements' references for such a step. One could make its cell and energy wrong."], "values": {"volume_Å3_per_atom": 14.66, "density_g_per_cm3": 10.4, "formation_energy_eV_per_atom": -0.658, "band_gap_eV": 0.0, "magnetic_order": "none"}, "structure": {"cell": {"a": 5.493, "c": 8.973}, "sites": [["Ti", "2a", 0, 0, 0], ["Ti", "2c", "1/3", "2/3", 0.25], ["Pd", "6g", 0.5, 0, 0], ["Pd", "6h", 0.8336, 0.6672, 0.25]], "relaxed_in": "r²SCAN+D4", "starting_structure": "a calculated one from the Materials Project", "before_relaxation": {"space_group": "P6_3/mmc", "cell": {"a": 5.514, "c": 8.99}, "sites": [["Ti", "2a", 0, 0, 0], ["Ti", "2c", "1/3", "2/3", 0.25], ["Pd", "6g", 0.5, 0, 0], ["Pd", "6h", 0.8335, 0.667, 0.25]]}}, "notes_on_the_results": {"notes": ["Relaxed TiPd₃: space group P6_3/mmc, 16 atoms in the primitive cell, 14.66 Å³ per atom, 10.40 g/cm³", "Neighbours: Ti1 has 12 Pd at 2.75 Å [cuboctahedron]. Ti2 has 12 Pd at 2.75 Å [anticuboctahedron]. Pd1 has 8 Pd at 2.75 Å and 4 Ti at 2.75 Å [cuboctahedron]. Pd2 has 8 Pd (2 at 2.74 and 6 at 2.75 Å) and 4 Ti at 2.75 Å [anticuboctahedron]. The shortest Ti–Ti distance is 3.88 Å.", "Formation energy: −0.658 eV per atom, from ω-Ti (space group P6/mmm; r²SCAN+D4 puts this form 18 meV per atom lower than hcp Ti) and fcc Pd (space group Fm-3m, ferromagnetic in r²SCAN+D4, unlike the real metal; the moments lower it by about 10 meV per atom).", "Magnetism: no moments. No lower state came from starting with parallel spins.", "Band gap (r²SCAN+D4): none, so it is a metal. The density of states at the Fermi level, averaged over about 0.1 eV, is 0.31 per eV per atom."]}, "run_times": {"this_calculation": ["r²SCAN+D4 single point, 5 runs (16 atoms): from 15 s (48 k-points, spin-polarised) to 37 s (486 k-points) on 4 vCPUs (AMD EPYC), summing to 1.9 min.", "r²SCAN+D4 relaxation (16 atoms, 245 k-points, 5 steps): 12 s on 16 vCPUs (Intel Xeon).", "r²SCAN+D4 single point with band energies (16 atoms, 245 k-points, bands at 95 k-points): 24 s on 16 vCPUs (AMD EPYC).", "Together these used 17 vCPU-minutes."]}}